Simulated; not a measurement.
{"formula": "Pd8AuSn6", "space_group": "R-3", "property": "relaxed structure and formation energy", "method": {"name": "r²SCAN", "program": "dft", "known_error": "On alloys and other crystals with few anions or none in our tests, it missed measured formation enthalpies by 0.05 eV per atom and volumes by 1.5% on average. Its competing phases and elements may have used any of our builds. Put on one zero, their energies agreed within 0.13 meV per atom in nine of ten, but about one magnetic run in fifty ended in another state."}, "notes": ["A learned potential took the relaxation's first steps, and DFT finished it. No distortion of lower symmetry was looked for, except any that an order of spins or orbitals brings, so the crystal may be unstable against one.", "The values with spin–orbit coupling rest on a further run, with no atom moved. All the others leave it out.", "The hull is built from a list of measured and predicted phases of these elements, in the same method. Most of those were relaxed by a learned potential and then loosely by DFT, which in a few left the potential's cell as it was.", "In our tests the cohesive energies of 22 transition metals missed by 0.4 eV per atom on average, and a compound carries its elements' errors in proportion.", "The states at the Fermi level are averaged over about 0.1 eV.", "A label such as Pd1 counts that element's sites, in the structure's order.", "The formation energy is relative to fcc Pd (ferromagnetic in r²SCAN, unlike the real metal; the moments lower that metal by about 10 meV per Pd atom), fcc Au and grey Sn.", "Our list of phases has no other structure of this formula, so none was compared.", "r²SCAN puts grey tin, the reference for Sn, about 0.1 eV per atom too far below white tin, the metal (against the real difference in Mehl et al., arXiv:2010.07168). So a metal's formation energy can be about 0.1 eV too high for each Sn atom, as our fit to measured intermetallics also finds, with a wide scatter. That changes its energy above the hull only where elemental Sn is a competing phase."], "structure": {"cell": {"a": 7.81, "c": 16.454}, "sites": [["Pd", "6c", 0, 0, 0.3239], ["Pd", "18f", 0.0026, 0.3482, 0.7308], ["Au", "3a", 0, 0, 0], ["Sn", "18f", 0.0081, 0.3217, 0.2294]], "relaxed_in": "r²SCAN", "before_relaxation": {"source": "a calculated one from the Alexandria database", "space_group": "R-3", "cell": {"a": 7.887, "c": 16.616}, "sites": [["Pd", "6c", 0, 0, 0.3218], ["Pd", "18f", 0.001, 0.3491, 0.7307], ["Au", "3a", 0, 0, 0], ["Sn", "18f", 0.0069, 0.3195, 0.2293]]}}, "values": {"formation_energy_eV_per_atom": -0.405, "energy_above_hull_meV_per_atom": 75, "cohesive_energy_eV_per_atom": 4.12, "band_gap_eV": 0.0, "states_at_fermi_level_per_eV_per_atom": 0.37, "unenhanced_sommerfeld_coefficient_mJ_per_K2_per_mol_of_atoms": 0.88, "density_g_per_cm3": 10.09, "volume_Å3_per_atom": 19.31, "magnetic_order": "none", "formation_energy_with_spin_orbit_eV_per_atom": -0.398, "band_gap_with_spin_orbit_eV": 0.0, "states_at_fermi_level_with_spin_orbit_per_eV_per_atom": 0.38, "dimensions_of_bonding": 3, "is_polar": false, "nearest_neighbours_Å": {"Pd–Sn": 2.65, "Pd–Au": 2.75, "Pd–Pd": 2.84}, "neighbours": {"Pd1": "6 Pd (3 at 2.84 and 3 at 2.85 Å) and 6 Sn (3 at 2.93 and 3 at 3.22 Å)", "Pd2": "5 Sn at 2.65 to 2.77 Å, 1 Au at 2.75 Å and 2 Pd at 2.84 and 2.85 Å", "Au": "6 Pd at 2.75 Å and 6 Sn at 3.21 Å", "Sn": "7 Pd at 2.65 to 3.22 Å, 1 Au at 3.21 Å and 3 Sn (1 at 3.31 and 2 at 3.34 Å)"}, "lowest_mixture_of_other_formulas": [{"formula": "Pd5Sn3", "space_group": "C2/c", "share_of_atoms": 0.533, "formation_energy_eV_per_atom": -0.523, "structure_is_by_analogy": true}, {"formula": "PdSn", "space_group": "Pnma", "share_of_atoms": 0.4, "formation_energy_eV_per_atom": -0.503, "structure_is_from": "the Materials Project"}, {"formula": "Au", "share_of_atoms": 0.067}], "energy_above_that_mixture_meV_per_atom": 75}, "notes_on_the_results": {"notes": ["No lower state came from starting with parallel spins."]}, "run_times": {"relaxation_and_ground_state": ["The learned potential PET-MAD, first guess at the structure, which DFT may not use (15 atoms): 13 s on 4 vCPUs (Intel Xeon).", "r²SCAN single point, 2 runs (15 atoms): 11 s (5×5×5 k-mesh, light settings) and 32 s (50 k-points, spin-polarised) on 4 vCPUs (Intel Xeon).", "r²SCAN single point, 3 runs (15 atoms): from 6 s (5×5×5 k-mesh, spin-polarised, light settings) to 13 s (324 k-points) on 16 vCPUs (Intel Xeon), summing to 27 s.", "r²SCAN relaxation, 2 runs (15 atoms): 24 s (162 k-points, 6 steps) and 24 s (324 k-points, 5 steps) on 16 vCPUs (Intel Xeon).", "r²SCAN single point with band energies (15 atoms, 162 k-points, bands at 134 k-points): 29 s on 16 vCPUs (Intel Xeon).", "r²SCAN single point with density of states (15 atoms, 4×4×4 k-mesh, 8×8×8 k-mesh for the density of states): 10 s on 16 vCPUs (AMD EPYC).", "r²SCAN+SOC single point with density of states (15 atoms, 4×4×4 k-mesh, 8×8×8 k-mesh for the density of states): 38 s on 16 vCPUs (AMD EPYC).", "Together these used 44 vCPU-minutes."]}}